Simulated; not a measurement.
{"formula": "La2AgP2O", "space_group": "C2/m", "property": "refractive index and optical absorption", "method": {"name": "r²SCAN by independent particles, moved to HSE06's gap, without excitons, local fields, phonons or spin–orbit coupling", "program": "dft", "known_error": "In our tests on 54 crystals with direct gaps over 1.2 eV, it missed the refractive index measured below the gap by 3% on average, while Abbe numbers were about a quarter too high, and absorption near the edge was often only half the measured."}, "notes": ["Local fields, which are strong in a molecule or a molecular ion, would lower the index most along its bonds, and can halve the birefringence. r²SCAN misplaces the f levels of La, so the transitions from or to them are unreliable.", "The onsets share the error of HSE06's gap. In our tests on 80 compounds of Cu or Ag, HSE06 missed the measured gap by 0.35 eV on average, and was usually too narrow.", "The remaining notes are on the crystal's structure and ground state.", "r²SCAN puts Cu's and Ag's filled d levels too high, so such a compound's gap is typically 0.6 to 1.1 eV too narrow, and can close."], "caution": "Some of these results are doubtful; see the notes after them.", "structure": {"cell": {"a": 15.312, "b": 4.34, "c": 10.157, "beta": 131.01}, "sites": [["La", "4i", 0.1339, 0, 0.3119], ["La", "4i", 0.1726, 0, 0.7307], ["Ag", "4i", 0.4109, 0, 0.1223], ["P", "4i", 0.1517, 0, 0.0312], ["P", "4i", 0.454, 0, 0.55], ["O", "4i", 0.278, 0, 0.6286]], "relaxed_in": "r²SCAN", "starting_structure": "a calculated one, made by putting other elements into a structure from the Materials Project or the Crystallography Open Database and relaxing it with the learned potential PET-OMat"}, "values": {"refractive_index_at_long_wavelengths": 3.36, "electronic_permittivity": 11.3, "refractive_index_at_589_nm": 3.86, "refractive_index_at_589_nm_by_polarisation": {"at 23° from c": 3.71, "at 18° from a": 3.93, "along b": 3.93}, "birefringence_at_long_wavelengths": 0.497, "birefringence_at_589_nm": 0.226, "abbe_number": null, "onset_of_direct_absorption_at_1_per_μm_eV": 0.98, "onset_above_band_gap_eV": 0.4, "onset_of_direct_absorption_at_10_per_μm_eV": 1.97, "direct_absorption_at_589_nm_per_μm": 18, "efficiency_of_an_ideal_solar_cell_0.5_μm_thick_by_direct_absorption_percent": 14.8}, "ground_state": {"method": "r²SCAN", "program": "dft", "energy_above_hull_meV_per_atom": 6, "magnetic_order": "none"}, "notes_on_the_results": {"notes": ["Every transition is moved up by 0.23 eV, which makes the least direct gap 0.64 eV, as in HSE06. The band gap in HSE06 is 0.57 eV, and without phonons nothing is absorbed between the two.", "The transition across r²SCAN's least direct gap, at Γ, is forbidden or nearly so: its Kane energy 2|p|²/m is under 0.01 eV. The first transition at that point whose mean Kane energy is 1 eV or more lies 0.80 eV higher.", "Direct absorption that is under 1 per μm, but can still matter in a thick piece, begins at the least direct gap of 0.64 eV.", "Some polarisation reaches 1 per μm at 0.77 eV, and at 1.58 eV all of them do, a spread of 0.82 eV. The first polarisation lies along b and the last at 9° from a, 90° apart.", "Up to 8 eV, the mean ε₂, smoothed, has peaks of 3.3 at 1.2 eV, 12 at 3.3 eV and 9.9 at 5.1 eV.", "Light of 589 nm lies above the direct gap, so the index there is the real part of a complex one, which we haven't tested and which can change fast with the wavelength. The mean index rises by 0.0907 from 656 to 486 nm, for an Abbe number of 31.5, which doesn't count, since the crystal absorbs at or near those wavelengths.", "Sunlight (AM1.5G) offers 63.6 mA/cm² above the band gap of 0.57 eV, of which a film 500 nm thick on a mirror, with no reflection at its front, absorbs 53.0 by direct transitions. With only the radiative loss of a perfect absorber with that gap, a film's efficiency would be 14.8%."]}, "run_times": {"this_property": ["HSE06 single point with band energies (12 atoms, 72 k-points, bands at 5 k-points): 39 s on 16 vCPUs (AMD EPYC).", "HSE06 single point (12 atoms, 72 k-points): 4.2 min on 16 vCPUs (AMD EPYC).", "r²SCAN single point with independent-particle optics, 2 runs (12 atoms, 135 k-points): 38 s (1 k-point for the optics, 64 empty bands) and 14 min (97 empty bands) on 4 vCPUs (AMD EPYC).", "Together these used 2.3 vCPU-hours."]}}